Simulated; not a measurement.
{"subject": "A step of wet etching: the Si–O bond of Si(CH₃)(OH)₂–OSiH₃, attacked in water by H₃PO₄, with 1 further water molecule", "context": "The cluster is a free molecule that stands for one site of a low-k organosilicate, with no lattice to hold it. The etchant is met in hot phosphoric acid. Clusters and etchants are crossed systematically, so this needn't be a workable etch, and one step's rate isn't a film's etch rate.", "cluster_smiles": "C[Si:1](O)(O)[O:2][SiH3]", "etchant_smiles": "[OH:3]P(O)(O)=O", "numbered_atoms": "1 is the centre, 2 leaves it, and 3 or an atom like it attacks. Protons on N, O, S and halogens are free to move, so the names are of the starting forms.", "total_charge": 0, "method": {"search": "A learned potential (OrbMol-v2), with a correction for the solvent that we fitted to DFT, searched at random for the complexes, intermediates and saddles, with protons passing directly or by way of the other molecules. It kept only paths on which the named etchant breaks the named bond, though a water may bind the centre too, and which leave the cluster's other bonds whole. So an attack by another of the molecules, on another bond or on a capping group may be faster. Most of that search ran on a quicker network that we taught to copy the potential, which then refined the lowest. All structures are closed shells, so no path by way of radicals, or of the solid's own electrons and holes, was searched.", "structures_and_vibrations": "B3LYP-D4 in PySCF, in a C-PCM continuum of water with SMD's radii (but at least 2 Å for metals), then converged the lowest candidates, followed each saddle downhill to both its ends by relaxations in short steps, and gave the vibrations, by differences of its forces. Its basis is def2-SVP on H to F, and def2-TZVP on heavier atoms without the main groups' f functions, with diffuse functions on N, chalcogens and halogens. Every structure, vibration and energy here is from DFT or beyond. ", "energies": "Final energies are single points by PySCF, in the def2-TZVPD basis with density fitting, in SMD's continuum of water at 25 °C, with SMD18's radii for Br and I and at least 2 Å for each metal. Elements past Kr have def2's scalar-relativistic core potentials, and there is no other relativity, no spin–orbit coupling and no counterpoise correction. The second continuum is C-PCM, with 1.2 times the van der Waals radii (1.32 Å for H, and at least 2.4 Å for metals) and no surface tensions. The values in a vacuum are on the same structures. There most ions with two or more negative charges don't bind their last electrons, which only the basis holds in. CCSD(T) is a composite estimate of its basis limit in a vacuum, with ωB97M-V's solvation energy added: Hartree–Fock in quadruple zeta, MP2's correlation extrapolated from triple and quadruple zeta (both by PySCF), and Psi4's DLPNO-CCSD(T) less its local MP2 in triple zeta, with its normal cut-offs, but for a tight one on pairs and looser ones on triples. The bases are jun-cc-pV(n+d)Z for H, B to F and Al to Cl, cc-pwCVnZ for the d block, and aug-cc-pwCVnZ less its highest diffuse shell for the heavier p block, with core potentials from Cu on. The d block's outer cores and the heavier p block's d shells are correlated, and other cores are frozen. On 14 small reactions of ours, the local approximation was 0.014 eV (0.6% of their mean size) from canonical CCSD(T) on average, and at most 0.04 eV (3%), and bound every complex a little too weakly.", "charges_and_bond_orders": "Charges, Wiberg's bond orders (both in intrinsic atomic orbitals) and frontier levels are ωB97M-V's in SMD. Atoms are numbered by their lines in that point's own structure, and angles are in degrees.", "free_energies": "A free energy adds to each method's energy the zero-point and thermal terms of a rigid rotor and harmonic oscillator, with Grimme's free-rotor entropy for soft modes, at 1 mol/L. Each state is the lowest arrangement that was found for it, with no symmetry number or entropy of conformers, so values are for one bond. Changes of conformer and of hydrogen bonds, the moves of protons away from an intermediate's centre or within the reactants' and products' complexes, and a metal's uptake of water are all taken to be fast.", "barriers_and_rates": "The barrier is the largest rise in free energy along the path, from the separate reactants, their complex, or any intermediate that is reached before that rise's top. B3LYP-D4, with estimated thermal terms, judges which minima off the path are so reached. But where such a minimum seemed deep enough to raise the barrier, and its way in lay within about 30 kJ/mol of that top, ωB97M-V at 25 °C settles it for all methods. Every method's barrier is along the path that is lowest by ωB97M-V, which needn't be its own lowest. Rates are Eyring's, with no tunnelling or recrossing. The continuum is that of pure water at 25 °C at every temperature, which is a rough stand-in for a hot or concentrated bath, and its own entropy is counted in the energy. Bringing molecules together costs a gas's entropy here, so a barrier from the separate reactants probably grows too fast with temperature, by roughly 15 kJ/mol in 100 K, and these rates give no reliable activation energy."}, "known_errors": "These calculations missed their check against measurements, in every method. On 31 measured rates of molecules in water, ωB97M-V's barriers are 13 kJ/mol (17%) off on average, which is over a hundredfold in rate. It orders 49 of 53 clearly different pairs of molecules' rates rightly, but its differences are about as far off as the measured ones are large. Against 19 etch rates of Si, Ge and their compounds, each taken as one site's barrier, it's 27 kJ/mol (30%) off, and orders only 16 of 21 clear pairs rightly, so it doesn't predict selectivities. Its 22 activation energies are 30 kJ/mol (51%) too low on average. No molecule tested an oxidation, fluoride's attack on Si, or any bond of Si or Ge but Si–O, and nothing tested HfO₂, ZrO₂, a low-k film or any III–V compound but AlN. For Si–O bonds, ωB97M-V's barriers are 13 kJ/mol (19%) too high on average for four methylsiloxanes with H₃O⁺ and OH⁻, but 30 (30%) too low against six etch rates of silica. In our own tests, three new searches in place of the one, with an earlier and less thorough way of following them up, moved 102 barriers by 4 kJ/mol (6%) on average, 13 of them by over 10, and by at most 26. Converging and vibrating the structures again in a triple-zeta basis on every atom moved 21 smaller cases' barriers by 1.2 kJ/mol (1.4%) on average, and by at most 4. The forces leave out the grid's response. Adding it, on a finer grid, moved 34 structures' free energies by 0.3 kJ/mol on average (0.4% of a typical barrier), and by at most 3.", "separate_reactants": {"about": "The zero of every level is the cluster alone at 1 mol/L, and the etchant together with its waters at 1 mol/L, each in the continuum.", "cluster": {"centre": "Si2", "centre's_charge": 1.86, "centre's_neighbours": [{"atoms": "Si2–O5", "group": "O(Si), which leaves", "length_ang": 1.635, "bond_order": 0.72, "charge": -1.02, "hydrogen_bonds_accepted": 0}, {"atoms": "Si2–C1", "group": "CH₃", "length_ang": 1.839, "bond_order": 0.8, "charge": -0.94, "angle_from_the_leaving_atom": 112}, {"atoms": "Si2–O3", "group": "OH", "length_ang": 1.648, "bond_order": 0.75, "charge": -0.91, "hydrogen_bonds_accepted": 0, "angle_from_the_leaving_atom": 110}, {"atoms": "Si2–O4", "group": "OH", "length_ang": 1.653, "bond_order": 0.74, "charge": -0.92, "hydrogen_bonds_accepted": 0, "angle_from_the_leaving_atom": 104}], "highest_filled_eV": -10.98, "lowest_empty_eV": 0.73}, "etchant_with_its_waters": {"molecules": "H₃PO₄ + H₂O", "highest_filled_eV": -11.222}}, "mechanism": "associative: the centre takes a new group, and the bond breaks afterwards", "lowest_path_found": [{"point": "the reactants' complex", "molecules": "Si₂CH₈O₃ + H₃PO₄ + H₂O", "free_energy_at_25_C_kJ_per_mol": {"ωB97M-V": 13.7, "PBE0-D3(BJ)": 6.0, "r²SCAN-D4": 8.5, "LC-ωPBE-D3(BJ)": 12.8, "ωB97M-V in C-PCM": 16.7}, "energy_without_thermal_terms_by_ωB97M-V_kJ_per_mol": -50.3, "centre": "Si2", "centre's_charge": 1.85, "centre's_neighbours": [{"atoms": "Si2–O5", "group": "O(Si), which leaves", "length_ang": 1.629, "bond_order": 0.75, "charge": -1.01, "hydrogen_bonds_accepted": 0}, {"atoms": "Si2–C1", "group": "CH₃", "length_ang": 1.833, "bond_order": 0.82, "charge": -0.94, "angle_from_the_leaving_atom": 111}, {"atoms": "Si2–O3", "group": "OH", "length_ang": 1.649, "bond_order": 0.73, "charge": -0.88, "hydrogen_bonds_accepted": 1, "angle_from_the_leaving_atom": 110}, {"atoms": "Si2–O4", "group": "OH", "length_ang": 1.667, "bond_order": 0.69, "charge": -0.87, "hydrogen_bonds_accepted": 1, "angle_from_the_leaving_atom": 109}]}, {"point": "saddle 1", "what": "Between the two ends of its descents, Si2–O11 forms and H22 moves from O12 to O5.", "unstable_mode_per_cm": "111i", "that_mode_mostly_changes": ["Si2–O11"], "free_energy_at_25_C_kJ_per_mol": {"ωB97M-V": 90.6, "PBE0-D3(BJ)": 90.6, "r²SCAN-D4": 87.9, "LC-ωPBE-D3(BJ)": 91.4, "ωB97M-V in C-PCM": 97.4}, "energy_without_thermal_terms_by_ωB97M-V_kJ_per_mol": 33.4, "centre": "Si2", "centre's_charge": 1.81, "centre's_neighbours": [{"atoms": "Si2–O5", "group": "OH(Si), which leaves", "length_ang": 1.786, "bond_order": 0.49, "charge": -0.85, "hydrogen_bonds_accepted": 0}, {"atoms": "Si2–C1", "group": "CH₃", "length_ang": 1.846, "bond_order": 0.81, "charge": -0.93, "angle_from_the_leaving_atom": 102}, {"atoms": "Si2–O3", "group": "OH", "length_ang": 1.645, "bond_order": 0.75, "charge": -0.9, "hydrogen_bonds_accepted": 0, "angle_from_the_leaving_atom": 92}, {"atoms": "Si2–O4", "group": "OH", "length_ang": 1.631, "bond_order": 0.8, "charge": -0.92, "hydrogen_bonds_accepted": 0, "angle_from_the_leaving_atom": 96}, {"atoms": "Si2–O11", "group": "O(P)", "length_ang": 2.434, "bond_order": 0.17, "charge": -1.05, "hydrogen_bonds_accepted": 0, "angle_from_the_leaving_atom": 170}], "other_changing_bonds": [{"atoms": "O5–H22", "length_ang": 1.083, "bond_order": 0.55}, {"atoms": "O12–H22", "length_ang": 1.381, "bond_order": 0.27}], "other_imaginary_modes_counted_as_real_per_cm": ["31i"]}, {"point": "intermediate 1", "what": "an adduct", "molecules": "Si₂CH₁₁PO₇ + H₂O", "free_energy_at_25_C_kJ_per_mol": {"ωB97M-V": 59.3, "PBE0-D3(BJ)": 62.2, "r²SCAN-D4": 61.6, "LC-ωPBE-D3(BJ)": 60.1, "ωB97M-V in C-PCM": 59.7}, "energy_without_thermal_terms_by_ωB97M-V_kJ_per_mol": -0.3, "centre": "Si2", "centre's_charge": 1.79, "centre's_neighbours": [{"atoms": "Si2–O5", "group": "OH(Si), which leaves", "length_ang": 2.081, "bond_order": 0.28, "charge": -0.85, "hydrogen_bonds_accepted": 0}, {"atoms": "Si2–C1", "group": "CH₃", "length_ang": 1.854, "bond_order": 0.8, "charge": -0.92, "angle_from_the_leaving_atom": 87}, {"atoms": "Si2–O3", "group": "OH", "length_ang": 1.657, "bond_order": 0.73, "charge": -0.89, "hydrogen_bonds_accepted": 0, "angle_from_the_leaving_atom": 81}, {"atoms": "Si2–O4", "group": "OH", "length_ang": 1.672, "bond_order": 0.71, "charge": -0.88, "hydrogen_bonds_accepted": 1, "angle_from_the_leaving_atom": 86}, {"atoms": "Si2–O11", "group": "O(P)", "length_ang": 1.772, "bond_order": 0.53, "charge": -0.98, "hydrogen_bonds_accepted": 0, "angle_from_the_leaving_atom": 173}], "imaginary_modes_counted_as_real_per_cm": ["38i"]}, {"point": "saddle 2", "what": "Between the two ends of its descents, Si2–O5 breaks.", "unstable_mode_per_cm": "61i", "that_mode_mostly_changes": ["Si2–O5"], "free_energy_at_25_C_kJ_per_mol": {"ωB97M-V": 62.7, "PBE0-D3(BJ)": 65.0, "r²SCAN-D4": 65.0, "LC-ωPBE-D3(BJ)": 63.7, "ωB97M-V in C-PCM": 62.8}, "energy_without_thermal_terms_by_ωB97M-V_kJ_per_mol": 1.7, "centre": "Si2", "centre's_charge": 1.8, "centre's_neighbours": [{"atoms": "Si2–O5", "group": "OH(Si), which leaves", "length_ang": 2.251, "bond_order": 0.2, "charge": -0.87, "hydrogen_bonds_accepted": 0}, {"atoms": "Si2–C1", "group": "CH₃", "length_ang": 1.848, "bond_order": 0.82, "charge": -0.92, "angle_from_the_leaving_atom": 85}, {"atoms": "Si2–O3", "group": "OH", "length_ang": 1.652, "bond_order": 0.74, "charge": -0.89, "hydrogen_bonds_accepted": 0, "angle_from_the_leaving_atom": 79}, {"atoms": "Si2–O4", "group": "OH", "length_ang": 1.666, "bond_order": 0.71, "charge": -0.87, "hydrogen_bonds_accepted": 1, "angle_from_the_leaving_atom": 82}, {"atoms": "Si2–O9", "group": "O(P)", "length_ang": 1.738, "bond_order": 0.57, "charge": -0.97, "hydrogen_bonds_accepted": 0, "angle_from_the_leaving_atom": 174}]}, {"point": "the products' complex", "molecules": "SiCH₇PO₆ + SiH₄O + H₂O", "free_energy_at_25_C_kJ_per_mol": {"ωB97M-V": 19.1, "PBE0-D3(BJ)": 10.3, "r²SCAN-D4": 11.8, "LC-ωPBE-D3(BJ)": 17.3, "ωB97M-V in C-PCM": 18.0}, "energy_without_thermal_terms_by_ωB97M-V_kJ_per_mol": -42.5, "centre": "Si2", "centre's_charge": 1.85, "centre's_neighbours": [{"atoms": "Si2–O5", "group": "OH(Si), which leaves", "length_ang": 3.55, "bond_order": 0, "charge": -0.9, "hydrogen_bonds_accepted": 1}, {"atoms": "Si2–C1", "group": "CH₃", "length_ang": 1.831, "bond_order": 0.83, "charge": -0.94}, {"atoms": "Si2–O3", "group": "OH", "length_ang": 1.656, "bond_order": 0.72, "charge": -0.88, "hydrogen_bonds_accepted": 1}, {"atoms": "Si2–O4", "group": "OH", "length_ang": 1.629, "bond_order": 0.81, "charge": -0.92, "hydrogen_bonds_accepted": 0}, {"atoms": "Si2–O9", "group": "O(P)", "length_ang": 1.669, "bond_order": 0.65, "charge": -0.97, "hydrogen_bonds_accepted": 0}]}], "barrier": {"at_25_C_kJ_per_mol": {"ωB97M-V": 90.6, "PBE0-D3(BJ)": 90.6, "r²SCAN-D4": 87.9, "LC-ωPBE-D3(BJ)": 91.4, "ωB97M-V in C-PCM": 97.4}, "range_over_the_methods_kJ_per_mol": 9.5, "that_range_as_percent_of_ωB97M-V's_barrier": 10, "by_ωB97M-V_it_runs": "from the separate reactants to saddle 1", "its_parts_by_ωB97M-V_kJ_per_mol": {"energy_in_a_vacuum": 52.5, "the_continuum": -19.1, "zero_point_energy": 5.2, "thermal_enthalpy": -0.9, "minus_T_times_entropy": 52.9}, "the_same_rise_by_the_structures'_B3LYP-D4_kJ_per_mol": 87.9}, "rates": [{"celsius": 25, "barrier_by_ωB97M-V_kJ_per_mol": 90.6, "log10_of_the_rate_per_second_with_1_mol_per_L_of_etchant": {"ωB97M-V": -3.1, "PBE0-D3(BJ)": -3.1, "r²SCAN-D4": -2.6, "LC-ωPBE-D3(BJ)": -3.2, "ωB97M-V in C-PCM": -4.3}, "log10_of_the_dilute_rate_constant_from_the_separate_reactants_by_ωB97M-V_L_per_mol_s": -3.1}, {"celsius": 80, "barrier_by_ωB97M-V_kJ_per_mol": 100.7, "log10_of_the_rate_per_second_with_1_mol_per_L_of_etchant": {"ωB97M-V": -2.0, "PBE0-D3(BJ)": -2.0, "r²SCAN-D4": -1.6, "LC-ωPBE-D3(BJ)": -2.2, "ωB97M-V in C-PCM": -3.0}}, {"celsius": 160, "barrier_by_ωB97M-V_kJ_per_mol": 115.5, "log10_of_the_rate_per_second_with_1_mol_per_L_of_etchant": {"ωB97M-V": -1.0, "PBE0-D3(BJ)": -1.0, "r²SCAN-D4": -0.7, "LC-ωPBE-D3(BJ)": -1.1, "ωB97M-V in C-PCM": -1.8}}], "net_reaction": {"about": "That bond's reaction with the neutral reagent, between separate molecules in the continuum with no explicit water, each at 1 mol/L but for water, which is pure. Against eight measured equilibria, ωB97M-V's net reactions are 28 kJ/mol (109%) too favourable for the four in which HF replaces a borate's OH, and 6 (47%) off on average for the rest.", "smiles": "C[Si](O)(O)O[SiH3] + O=P(O)(O)O >> C[Si](O)(O)OP(=O)(O)O + O[SiH3]", "free_energy_at_25_C_kJ_per_mol": {"ωB97M-V": 5.0, "PBE0-D3(BJ)": 4.6, "r²SCAN-D4": 5.5, "LC-ωPBE-D3(BJ)": 4.6, "CCSD(T)": 5.8, "ωB97M-V in C-PCM": 3.8}, "energy_without_thermal_terms_by_ωB97M-V_kJ_per_mol": 1.0}, "other_saddles_or_held_points": {"about": "These are the structures' own B3LYP-D4 energies, with no thermal terms, above the reactants' complex. None is on the paths above.", "list": [{"between": ["the reactants' complex", "an adduct"], "is_a_saddle": true, "energy_kJ_per_mol": 67.3, "changing_bonds_ang": ["Si–O 2.05", "O–H 1.23", "O–H 1.18"]}, {"between": ["an adduct", "an adduct"], "is_a_saddle": true, "energy_kJ_per_mol": 69.2, "changing_bonds_ang": ["O–H 1.17", "O–H 1.25"]}, {"between": ["the reactants' complex", "an adduct"], "is_a_saddle": true, "energy_kJ_per_mol": 76.8, "changing_bonds_ang": ["Si–O 1.91", "O–H 1.14", "O–H 1.28"]}, {"between": ["an adduct", "a side reaction's product"], "is_a_saddle": true, "energy_kJ_per_mol": 78.7, "changing_bonds_ang": ["Si–O 1.91", "Si–O 1.92", "O–H 1.11", "O–H 1.34"]}, {"between": ["the products' complex", "an adduct"], "is_a_saddle": true, "energy_kJ_per_mol": 85.5, "changing_bonds_ang": ["Si–O 2.28", "O–H 1.12", "O–H 1.32"]}, {"between": ["the products' complex", "a side reaction's product"], "is_a_saddle": true, "energy_kJ_per_mol": 87.5, "changing_bonds_ang": ["Si–O 2.24", "O–H 1.06", "O–H 1.56", "O–H 1.44"]}, {"between": ["the reactants' complex", "the products' complex"], "is_a_saddle": true, "energy_kJ_per_mol": 97.1, "changing_bonds_ang": ["Si–O 1.98", "O–H 1.61", "O–H 1.39", "O–H 1.08"]}, {"between": ["intermediate 1", "an adduct"], "is_a_saddle": true, "energy_kJ_per_mol": 101.6, "changing_bonds_ang": ["O–H 1.33", "O–H 1.75", "O–H 1.11"]}, {"between": ["intermediate 1", "an adduct"], "is_a_saddle": true, "energy_kJ_per_mol": 114.0, "changing_bonds_ang": ["O–H 1.21", "O–H 1.21"]}, {"between": ["the products' complex", "an adduct"], "is_a_saddle": true, "energy_kJ_per_mol": 129.3, "changing_bonds_ang": ["Si–O 2.53", "O–H 1.50", "O–H 1.70", "O–H 1.04"]}, {"between": ["the products' complex", "an adduct"], "is_a_saddle": true, "energy_kJ_per_mol": 129.3, "changing_bonds_ang": ["Si–O 2.12", "Si–O 1.84", "O–H 1.21", "O–H 1.21"]}, {"between": ["the products' complex", "an adduct"], "is_a_saddle": true, "energy_kJ_per_mol": 131.8, "changing_bonds_ang": ["Si–O 2.07", "O–H 1.17", "O–H 1.26"]}, {"between": ["the reactants' complex", "an adduct"], "is_a_saddle": true, "energy_kJ_per_mol": 132.6, "changing_bonds_ang": ["Si–O 2.30"]}]}, "starts_in_the_search": 29100, "series": ["Si–OSiH₃, with OH or CH₃ on the centre, in which what changes is the number of CH₃ groups on the centre", "Si(OH)₂R–OSiH₃, in which what changes is the group R on the centre", "Si(CH₃)(OH)₂–OSiH₃ with each etchant"], "structures_ang": {"the separate cluster": ["C -0.397 -0.706 -1.971", "Si 0.187 -0.639 -0.228", "O 1.637 -1.423 -0.179", "O -0.876 -1.294 0.856", "O 0.368 0.902 0.288", "Si 0.000 2.008 1.450", "H -0.552 -1.749 -2.290", "H -1.351 -0.166 -2.078", "H 0.341 -0.245 -2.646", "H 2.095 -1.509 0.671", "H -1.137 -2.221 0.750", "H 0.542 1.575 2.761", "H 0.614 3.298 1.059", "H -1.471 2.168 1.558"], "the reactants' complex": ["C -2.680 0.625 -1.450", "Si -1.030 -0.006 -0.960", "O -1.000 -0.332 0.656", "O 0.172 1.135 -1.134", "O -0.624 -1.336 -1.810", "Si 0.562 -2.328 -2.384", "O -0.535 1.693 2.328", "P 1.000 2.065 2.334", "O 1.804 0.781 2.774", "O 1.292 3.191 3.239", "O 1.406 2.398 0.846", "O 1.206 -1.544 1.612", "H -2.670 0.952 -2.502", "H -2.964 1.485 -0.823", "H -3.446 -0.158 -1.337", "H -0.253 -0.892 0.996", "H 0.347 1.531 -2.002", "H 1.196 -1.709 -3.572", "H 1.588 -2.551 -1.335", "H -0.063 -3.616 -2.760", "H -0.799 0.939 1.723", "H 1.606 -0.083 2.308", "H 0.953 1.899 0.103", "H 1.807 -1.853 0.913", "H 1.125 -2.285 2.235"], "saddle 1": ["C -0.037 -0.528 -1.631", "Si -0.236 -0.284 0.187", "O -1.727 -0.366 0.879", "O 0.936 0.543 0.962", "O 0.206 -1.897 0.815", "Si -0.703 -2.949 1.817", "O -1.353 4.283 0.058", "P -0.389 3.127 -0.505", "O 0.940 3.119 0.188", "O -0.088 3.547 -2.028", "O -1.196 1.862 -0.439", "O 2.463 -2.679 0.208", "H -1.014 -0.727 -2.099", "H 0.624 -1.385 -1.834", "H 0.393 0.367 -2.102", "H -2.261 0.433 0.747", "H 1.048 1.504 0.738", "H -1.930 -3.340 1.102", "H -0.991 -2.264 3.090", "H 0.199 -4.101 2.015", "H -0.943 5.165 0.085", "H 1.200 -2.231 0.544", "H -0.871 3.550 -2.604", "H 3.146 -2.085 0.564", "H 2.584 -2.666 -0.757"], "intermediate 1": ["C -1.105 0.521 1.322", "Si 0.072 0.598 -0.108", "O -0.292 1.546 -1.418", "O 1.224 -0.602 -0.270", "O -1.203 -0.708 -1.109", "Si -1.954 -0.442 -2.590", "O 3.471 0.548 0.535", "P 2.609 1.653 1.281", "O 3.367 2.915 1.398", "O 2.195 1.030 2.693", "O 1.255 1.741 0.550", "O -1.761 -2.908 0.156", "H -2.104 0.865 1.009", "H -1.211 -0.515 1.678", "H -0.765 1.144 2.161", "H 0.221 2.363 -1.500", "H 0.971 -1.417 -0.727", "H -2.874 0.711 -2.505", "H -0.943 -0.241 -3.647", "H -2.727 -1.677 -2.864", "H 2.864 -0.140 0.152", "H -1.420 -1.566 -0.616", "H 2.928 0.934 3.326", "H -1.103 -3.600 -0.019", "H -1.713 -2.755 1.114"], "saddle 2": ["C 1.366 -1.118 0.834", "Si 0.051 0.150 0.556", "O -1.521 -0.261 0.856", "O 0.303 1.354 -0.567", "O -0.433 -1.043 -1.290", "Si -1.779 -2.017 -1.469", "O 0.524 3.490 0.944", "P 0.228 2.700 2.283", "O 0.320 1.193 1.920", "O -1.287 3.007 2.670", "O 1.085 3.121 3.405", "O 1.693 -1.414 -2.796", "H 1.889 -0.937 1.784", "H 2.105 -1.088 0.019", "H 0.932 -2.129 0.854", "H -1.914 0.100 1.664", "H 0.074 1.164 -1.489", "H -1.894 -2.971 -0.344", "H -2.993 -1.180 -1.565", "H -1.594 -2.772 -2.733", "H 0.462 2.889 0.150", "H 0.361 -1.221 -1.878", "H -1.947 2.824 1.977", "H 2.409 -1.796 -2.263", "H 1.561 -2.044 -3.523"], "the products' complex": ["C 3.050 -0.617 -1.392", "Si 1.333 -0.531 -0.759", "O 1.168 -1.031 0.811", "O 0.322 -1.340 -1.747", "O -2.191 -0.954 -0.827", "Si -2.847 -1.678 0.514", "O 0.109 3.394 -1.225", "P -0.267 2.106 -0.396", "O 0.883 1.072 -0.649", "O -0.153 2.538 1.096", "O -1.600 1.626 -0.834", "O 0.038 0.584 2.714", "H 3.403 -1.661 -1.396", "H 3.106 -0.229 -2.421", "H 3.725 -0.025 -0.755", "H 1.298 -1.966 1.030", "H -0.636 -1.338 -1.495", "H -2.291 -1.088 1.757", "H -2.495 -3.113 0.428", "H -4.323 -1.524 0.530", "H 0.949 3.825 -0.987", "H -2.076 0.037 -0.829", "H -0.106 1.767 1.787", "H -0.841 0.234 2.932", "H 0.441 -0.089 2.115"]}, "run_times": ["search by a learned potential (OrbMol-v2) plus a model of solvation, 3 runs (25 atoms): 602 to 785 s each on 32 vCPUs (AMD EPYC, Intel Xeon).", "convergence of saddles, with the descents to their ends, by B3LYP-D4 in C-PCM water, in PySCF, 40 runs (25 atoms): 227 to 1,650 s each on 8 vCPUs (AMD EPYC, Intel Xeon).", "relaxation of the lowest candidates by B3LYP-D4 in C-PCM water, in PySCF, 6 runs (16 to 25 atoms): 241 to 727 s each on 8 vCPUs (AMD EPYC, Intel Xeon).", "vibrations by B3LYP-D4 in C-PCM water, in PySCF, 6 runs (16 to 25 atoms): 161 to 1,453 s each on 16 vCPUs (AMD EPYC, Intel Xeon).", "def2-TZVPD single points in PySCF, in four functionals in SMD water, and in ωB97M-V also in C-PCM and a vacuum, 13 runs (6 to 25 atoms): 39 to 1,153 s each on 4 vCPUs (AMD EPYC, Intel Xeon).", "search by a learned potential (OrbMol-v2) plus a model of solvation, 3 runs (11 to 16 atoms): 89 to 210 s each on 16 vCPUs (AMD EPYC, Intel Xeon).", "relaxation of the lowest candidates by B3LYP-D4 in C-PCM water, in PySCF, 4 runs (6 to 14 atoms): 17 to 193 s each on 4 vCPUs (AMD EPYC).", "vibrations by B3LYP-D4 in C-PCM water, in PySCF, 4 runs (6 to 14 atoms): 21 to 393 s each on 4 vCPUs (AMD EPYC).", "search by a learned potential (OrbMol-v2) plus a model of solvation, 2 runs (6 to 8 atoms): 18 to 161 s each on 4 vCPUs (AMD EPYC)."]}